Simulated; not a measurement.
{"formula": "HfS2", "space_group": "R-3m", "property": "point defect", "of": {"defect": "Fe on Hf's site"}, "method": {"name": "r²SCAN+rVV10 supercell at one k-point, searched from several starting structures in PBEsol, corrected for its size, and set against HSE06's band edges", "program": "VASP 6.6.1, with our DFT code for the band edges and the permittivity, and pydefect 0.10.1 for the correction", "known_error": "Twenty-nine levels of Ti to Cu, nearly all in tetrahedral semiconductors, were 0.2 eV from measured ones on average, but both in gaps of over 3.5 eV were 0.8 too high; formation energies were 0.5 eV off for Schottky and Frenkel pairs, nearly all in halides, and a like calculation of neutral oxygen vacancies was 0.8 eV off."}, "notes": ["Charges from +2 to −4 were calculated, in a supercell of 48 atoms whose images lie 9.6 Å apart. There, at one mean-value k-point, away from Γ, VASP relaxed 33 defect structures with PBEsol, and then, with r²SCAN+rVV10, the best at each charge that the defect held. A relaxation stops, often at its first step in the second functional, once it is predicted to gain under 4 meV more in the first or 8 meV in the second, and that gain is counted. One that runs out of steps may have up to 50 meV left. The size correction (after Kumagai and Oba) uses a static permittivity of 5 to 36 by axis.", "Where Fe has a partly filled d or f shell, its levels are less sure, since r²SCAN misplaces such a shell.", "The remaining notes are on the crystal's structure and ground state.", "The gap in r²SCAN+rVV10 is typically 20 to 30% too narrow, by our tests."], "caution": "Some of these results are doubtful; see the notes after them.", "values": {"host_band_gap_eV": 1.82, "stable_charges": [1, 0, -1, -2], "transition_levels": [{"charges": "+1/0", "above_valence_band_eV": 0.3, "below_conduction_band_eV": 1.51}, {"charges": "0/-1", "above_valence_band_eV": 0.65, "below_conduction_band_eV": 1.17}, {"charges": "-1/-2", "above_valence_band_eV": 1.49, "below_conduction_band_eV": 0.33}], "formation_energy_with_fermi_level_at_valence_band_top_eV": {"+2": 2.41, "+1": 1.45, "0": 1.75, "-1": 2.4, "-2": 3.89}, "formation_energy_with_fermi_level_in_mid_gap_eV": 1.49, "growth_for_these_energies": {"favours_the_defect": "most", "chemical_potentials_from_elements_at_0_K_eV": {"Fe": -0.44, "Hf": -4.14}, "in_equilibrium_with": ["solid FeS₂ from the Materials Project"]}, "unpaired_electrons": {"+1": 3, "0": 2, "-1": 5, "-2": 4}, "capture_of_a_carrier": {"charge_before": -2, "captures": "hole", "zero_phonon_line_eV": 1.49, "relaxation_energy_eV": 0.18, "mean_phonon_energy_meV": null, "huang_rhys_factor": null, "classical_barrier_to_nonradiative_capture_eV": null, "emission_peak_if_radiative_eV": 1.31, "emission_width_at_300_K_eV": 0.23}}, "structure": {"cell": {"a": 3.632, "c": 35.655}, "sites": [["Hf", "6c", 0, 0, 0.0824], ["S", "6c", 0, 0, 0.2106], ["S", "6c", 0, 0, 0.3755]], "relaxed_in": "r²SCAN+rVV10", "starting_structure": "a calculated one from the Alexandria database"}, "ground_state": {"method": "r²SCAN+rVV10", "program": "our DFT code", "energy_above_hull_meV_per_atom": 0, "magnetic_order": "none"}, "notes_on_the_results": {"notes": ["Aligned by the mean electrostatic potential, HSE06's valence-band top lies 0.31 eV below r²SCAN+rVV10's, and its conduction-band bottom 0.19 eV above r²SCAN+rVV10's, whose gap is 1.32 eV with the supercell's settings. These values leave out spin–orbit coupling, which hardly changes the ground state's gap. Unless it is said below, a deep level stays put while those edges move, so its depth changes by that edge's shift.", "At a charge of −2, with four unpaired electrons and 86% of the atoms' spin on one Fe, it has 6 S at 2.50 to 2.54 Å, where Hf had 6 S at 2.54 Å. At a charge of −1, with five unpaired electrons and 84% of the atoms' spin on one Fe, it has 6 S at 2.50 Å, where Hf had 6 S at 2.54 Å. At a charge of 0, with two unpaired electrons and 90% of the atoms' spin on one Fe, it has 6 S at 2.33 to 2.40 Å, where Hf had 6 S at 2.54 Å. At a charge of +1, with three unpaired electrons and 92% of the atoms' spin on one Fe, it has 6 S at 2.34 to 2.41 Å, where Hf had 6 S at 2.54 Å.", "At a charge of −2 the defect can capture a hole from the valence-band top, which frees 1.49 eV. The atoms then move, by 1.6 amu^½ Å in mass-weighted distance, and give 0.18 eV to phonons, so the emission peaks at 1.31 eV. Of that relaxation, 0.13 eV is the correction for the cell's size, mostly for the ions' polarisation beyond it. The motion and its forces are only those within the cell. They relax too little within the cell for the phonons' energy to be told from noise, but by a classical estimate the band is 0.23 eV wide at half its height at 300 K. As it came, that energy is 29 meV, for a Huang–Rhys factor of 6.3, which is only for information. The two states' parabolas cross 2.4 eV up, which is the classical barrier to capture without light. Any error in HSE06's gap passes into these energies. This isn't the light of a transition within Fe's own d or f shells, which wasn't calculated. With so little relaxation the barrier can't be told from noise either. In our tests in GaN, this method's emission peaks were 0.15 to 0.9 eV too low.", "At a charge of +2, where it isn't stable, the last carriers may be the band's own, which only so small a cell holds near the defect. The level (+1/0) lies inside r²SCAN's own valence band, and would leave the gap if it moved with that edge to HSE06's. Only the nearest neighbours are listed, so longer bonds may be left out."]}, "run_times": {"this_property": ["Our DFT code, r²SCAN single point, 2 runs (6 atoms): 6 s (100 k-points) and 9 s (338 k-points) on 4 vCPUs (AMD EPYC).", "Our DFT code, r²SCAN single point with band energies, 4 runs (6 atoms): from 6 s (100 k-points, bands at 39 k-points) to 9 s (100 k-points, bands at 61 k-points) on 4 vCPUs (AMD EPYC), summing to 29 s.", "Our DFT code, HSE06 single point with band energies, 2 runs (6 atoms, 128 k-points): 23 s (bands at 1 k-point) and 40 s (bands at 2 k-points) on 16 vCPUs (AMD EPYC).", "Our DFT code, r²SCAN DFPT Γ-point phonons, permittivity and Born charges with their ground state (6 atoms, 128 k-points, further k-points of its own for the field's response): 25 s on 16 vCPUs (AMD EPYC).", "pydefect, finite-size charge corrections, 37 runs: 2 to 4 s each on 4 vCPUs, summing to 1.8 min.", "Its runs, timed or not, include those on the perfect crystal, and any on an element, but not those behind its hull of competing phases."]}}